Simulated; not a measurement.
{"material": "amorphous Zr₀.₆Si₀.₄O₂ on GaN", "family": "amorphous insulators on GaN and silicon carbide", "design": {"channel": "GaN", "host": "Zr", "guest": "Si", "share": 0.4, "nitrogen": 0}, "what": "one periodic stack of amorphous Zr₀.₆Si₀.₄O₂ and GaN(0001), with two interfaces", "formula": "Ga120Zr22H18N120O83Si15", "method": "Quenched from the melt with the learned potential PET-MAD, and partly relaxed in r²SCAN with the channel's inner planes held. The barriers use this stack's line-up, HSE06 edges for the channel, and dielectric-dependent PBE0 edges for the vibrating glass. The channel is two mirrored halves, whose backs are capped with hydrogen and face each other across a gap.", "check_against_measurements": {"summary": "Barriers for holes were compared with 18 photoemission values from three groups, mostly of simple oxides on GaN. A change of insulator within one group's values was 0.63 eV off, against 1.03 eV for predicting no change, but among the metal oxides alone it was hardly better than predicting no change. Barriers for electrons failed the same check (1.6 eV off, no better than no change), and oxynitrides, the interface's own dipole and the other properties are unchecked.", "properties": {"barrier for holes": {"bar": "missed, with an error in a change of 0.63 eV, where 0.5 was allowed and predicting no change gives 1.03", "least_change_taken_as_resolved": "0.65 eV"}}, "failed": {"barrier for electrons": "an error in a change of 1.63 eV, against a bar of 0.50 and 1.60 for predicting no change"}}, "caveats": ["The hybrid's gaps of these glasses can miss those of real films by about 2 eV either way. Silica's is 9.9 eV against a measured 8.9 (Afanas'ev and Stesmans, 2000), and MgO's barriers on GaN are 2.3 eV for holes and 0.1 for electrons, against a measured 1.2 and 2.8 (Supardan and colleagues, 2019)."], "caution": "Some of these results are doubtful; see the notes after them.", "against_photoemission": "This very pair wasn't compared. In the check's ZrO₂ on GaN, the insulator's conduction edge over the channel's valence edge is 0.32 eV below one group's measured value, and the barrier for holes is 0.75 eV above one group's measured value. This design may miss by another amount.", "quench_ps": 14.1, "barriers_ev": {"electrons": 2.19, "holes": 1.388}, "r2scan_gap_at_one_k_point_ev": 2.382, "largest_force_left_ev_angstrom": 0.069, "structure_from_learned_potential": {"lattice_angstrom": [[9.567, 5.524, 0.0], [-9.567, 5.524, 0.0], [0.0, 0.0, 46.372]], "sites_fractional": [["Ga", 0.9935, 0.4944, 0.6045], ["Ga", 0.1719, 0.8302, 0.607], ["Ga", 0.0057, 0.0023, 0.6069], ["Ga", 0.1706, 0.3348, 0.6049], ["Ga", 0.3334, 0.6651, 0.6015], ["Ga", 0.3388, 0.1678, 0.6039], ["Ga", 0.5037, 0.5038, 0.6035], ["Ga", 0.6662, 0.8338, 0.6081], ["Ga", 0.4995, 0.9974, 0.6052], ["Ga", 0.6707, 0.3358, 0.6059], ["Ga", 0.83, 0.6685, 0.6059], ["Ga", 0.8356, 0.1661, 0.5982], ["N", 0.1618, 0.66, 0.5913], ["N", 0.3332, 0.9964, 0.5908], ["N", 0.171, 0.1684, 0.5917], ["N", 0.3341, 0.4996, 0.5892], ["N", 0.5014, 0.8342, 0.5913], ["N", 0.5072, 0.3375, 0.591], ["N", 0.6675, 0.6733, 0.5908], ["N", 0.8354, 0.9983, 0.5919], ["N", 0.6685, 0.1683, 0.5914], ["N", 0.8309, 0.5021, 0.591], ["N", 0.0041, 0.833, 0.5934], ["N", 0.0028, 0.332, 0.5904], ["Ga", 0.1656, 0.6662, 0.549], ["Ga", 0.3327, 0.9988, 0.5492], ["Ga", 0.1672, 0.1668, 0.5494], ["Ga", 0.3335, 0.4996, 0.5482], ["Ga", 0.5013, 0.834, 0.5492], ["Ga", 0.5013, 0.3343, 0.549], ["Ga", 0.6669, 0.6679, 0.5492], ["Ga", 0.8334, 0.9974, 0.549], ["Ga", 0.6654, 0.1672, 0.5485], ["Ga", 0.8323, 0.5005, 0.5492], ["Ga", 0.0008, 0.833, 0.5503], ["Ga", 0.0022, 0.3348, 0.5481], ["N", 0.0, 0.5, 0.5352], ["N", 0.1667, 0.8333, 0.5352], ["N", 0.0, 0.0, 0.5352], ["N", 0.1667, 0.3333, 0.5352], ["N", 0.3333, 0.6667, 0.5352], ["N", 0.3333, 0.1667, 0.5352], ["N", 0.5, 0.5, 0.5352], ["N", 0.6667, 0.8333, 0.5352], ["N", 0.5, 0.0, 0.5352], ["N", 0.6667, 0.3333, 0.5352], ["N", 0.8333, 0.6667, 0.5352], ["N", 0.8333, 0.1667, 0.5352], ["Ga", 0.0, 0.5, 0.493], ["Ga", 0.1667, 0.8333, 0.493], ["Ga", 0.0, 0.0, 0.493], ["Ga", 0.1667, 0.3333, 0.493], ["Ga", 0.3333, 0.6667, 0.493], ["Ga", 0.3333, 0.1667, 0.493], ["Ga", 0.5, 0.5, 0.493], ["Ga", 0.6667, 0.8333, 0.493], ["Ga", 0.5, 0.0, 0.493], ["Ga", 0.6667, 0.3333, 0.493], ["Ga", 0.8333, 0.6667, 0.493], ["Ga", 0.8333, 0.1667, 0.493], ["N", 0.1667, 0.6667, 0.4792], ["N", 0.3333, 1.0, 0.4792], ["N", 0.1667, 0.1667, 0.4792], ["N", 0.3333, 0.5, 0.4792], ["N", 0.5, 0.8333, 0.4792], ["N", 0.5, 0.3333, 0.4792], ["N", 0.6667, 0.6667, 0.4792], ["N", 0.8333, 1.0, 0.4792], ["N", 0.6667, 0.1667, 0.4792], ["N", 0.8333, 0.5, 0.4792], ["N", 0.0, 0.8333, 0.4792], ["N", 1.0, 0.3333, 0.4792], ["Ga", 0.1667, 0.6667, 0.437], ["Ga", 0.3333, 1.0, 0.437], ["Ga", 0.1667, 0.1667, 0.437], ["Ga", 0.3333, 0.5, 0.437], ["Ga", 0.5, 0.8333, 0.437], ["Ga", 0.5, 0.3333, 0.437], ["Ga", 0.6667, 0.6667, 0.437], ["Ga", 0.8333, 1.0, 0.437], ["Ga", 0.6667, 0.1667, 0.437], ["Ga", 0.8333, 0.5, 0.437], ["Ga", 0.0, 0.8333, 0.437], ["Ga", 1.0, 0.3333, 0.437], ["N", 0.0, 0.5, 0.4232], ["N", 0.1667, 0.8333, 0.4232], ["N", 0.0, 0.0, 0.4232], ["N", 0.1667, 0.3333, 0.4232], ["N", 0.3333, 0.6667, 0.4232], ["N", 0.3333, 0.1667, 0.4232], ["N", 0.5, 0.5, 0.4232], ["N", 0.6667, 0.8333, 0.4232], ["N", 0.5, 0.0, 0.4232], ["N", 0.6667, 0.3333, 0.4232], ["N", 0.8333, 0.6667, 0.4232], ["N", 0.8333, 0.1667, 0.4232], ["Ga", 0.0, 0.5, 0.381], ["Ga", 0.1667, 0.8333, 0.381], ["Ga", 0.0, 0.0, 0.381], ["Ga", 0.1667, 0.3333, 0.381], ["Ga", 0.3333, 0.6667, 0.381], ["Ga", 0.3333, 0.1667, 0.381], ["Ga", 0.5, 0.5, 0.381], ["Ga", 0.6667, 0.8333, 0.381], ["Ga", 0.5, 0.0, 0.381], ["Ga", 0.6667, 0.3333, 0.381], ["Ga", 0.8333, 0.6667, 0.381], ["Ga", 0.8333, 0.1667, 0.381], ["N", 0.1667, 0.6667, 0.3672], ["N", 0.3333, 1.0, 0.3672], ["N", 0.1667, 0.1667, 0.3672], ["N", 0.3333, 0.5, 0.3672], ["N", 0.5, 0.8333, 0.3672], ["N", 0.5, 0.3333, 0.3672], ["N", 0.6667, 0.6667, 0.3672], ["N", 0.8333, 1.0, 0.3672], ["N", 0.6667, 0.1667, 0.3672], ["N", 0.8333, 0.5, 0.3672], ["N", 0.0, 0.8333, 0.3672], ["N", 1.0, 0.3333, 0.3672], ["H", 0.3333, 1.0, 0.3452], ["H", 0.1667, 0.1667, 0.3452], ["H", 0.3333, 0.5, 0.3452], ["H", 0.5, 0.8333, 0.3452], ["H", 0.6667, 0.6667, 0.3452], ["H", 0.6667, 0.1667, 0.3452], ["H", 0.8333, 0.5, 0.3452], ["H", 0.0, 0.8333, 0.3452], ["H", 1.0, 0.3333, 0.3452], ["Ga", 0.9999, 0.4988, 0.9998], ["Ga", 0.1658, 0.8301, 0.0024], ["Ga", 0.9959, 0.0034, 0.9992], ["Ga", 0.1721, 0.3347, 0.9968], ["Ga", 0.3332, 0.6643, 0.002], ["Ga", 0.3364, 0.1657, 0.002], ["Ga", 0.5018, 0.5013, 0.0011], ["Ga", 0.67, 0.8345, 0.9997], ["Ga", 0.4948, 0.9939, 0.9999], ["Ga", 0.663, 0.3311, 0.9994], ["Ga", 0.8294, 0.6618, 0.0015], ["Ga", 0.8357, 0.1713, 0.9997], ["N", 0.1638, 0.6632, 0.0154], ["N", 0.3309, 0.997, 0.0153], ["N", 0.1654, 0.1663, 0.0126], ["N", 0.3332, 0.497, 0.0135], ["N", 0.5032, 0.8319, 0.0142], ["N", 0.4998, 0.3333, 0.0149], ["N", 0.6685, 0.6691, 0.015], ["N", 0.834, 0.0044, 0.014], ["N", 0.6627, 0.164, 0.0125], ["N", 0.8313, 0.4961, 0.0144], ["N", 0.9973, 0.8345, 0.0122], ["N", 0.0073, 0.335, 0.0133], ["Ga", 0.1658, 0.6654, 0.0566], ["Ga", 0.3336, 0.9998, 0.0566], ["Ga", 0.1662, 0.1673, 0.0552], ["Ga", 0.3327, 0.4987, 0.0557], ["Ga", 0.5011, 0.8335, 0.056], ["Ga", 0.5007, 0.3337, 0.0563], ["Ga", 0.6668, 0.6673, 0.0563], ["Ga", 0.8334, 0.0007, 0.0558], ["Ga", 0.6661, 0.1664, 0.0552], ["Ga", 0.8331, 0.4989, 0.056], ["Ga", 0.9995, 0.8339, 0.0557], ["Ga", 0.0019, 0.3339, 0.0553], ["N", 0.0, 0.5, 0.0698], ["N", 0.1667, 0.8333, 0.0698], ["N", 0.0, 0.0, 0.0698], ["N", 0.1667, 0.3333, 0.0698], ["N", 0.3333, 0.6667, 0.0698], ["N", 0.3333, 0.1667, 0.0698], ["N", 0.5, 0.5, 0.0698], ["N", 0.6667, 0.8333, 0.0698], ["N", 0.5, 0.0, 0.0698], ["N", 0.6667, 0.3333, 0.0698], ["N", 0.8333, 0.6667, 0.0698], ["N", 0.8333, 0.1667, 0.0698], ["Ga", 0.0, 0.5, 0.112], ["Ga", 0.1667, 0.8333, 0.112], ["Ga", 0.0, 0.0, 0.112], ["Ga", 0.1667, 0.3333, 0.112], ["Ga", 0.3333, 0.6667, 0.112], ["Ga", 0.3333, 0.1667, 0.112], ["Ga", 0.5, 0.5, 0.112], ["Ga", 0.6667, 0.8333, 0.112], ["Ga", 0.5, 0.0, 0.112], ["Ga", 0.6667, 0.3333, 0.112], ["Ga", 0.8333, 0.6667, 0.112], ["Ga", 0.8333, 0.1667, 0.112], ["N", 0.1667, 0.6667, 0.1258], ["N", 0.3333, 1.0, 0.1258], ["N", 0.1667, 0.1667, 0.1258], ["N", 0.3333, 0.5, 0.1258], ["N", 0.5, 0.8333, 0.1258], ["N", 0.5, 0.3333, 0.1258], ["N", 0.6667, 0.6667, 0.1258], ["N", 0.8333, 1.0, 0.1258], ["N", 0.6667, 0.1667, 0.1258], ["N", 0.8333, 0.5, 0.1258], ["N", 0.0, 0.8333, 0.1258], ["N", 1.0, 0.3333, 0.1258], ["Ga", 0.1667, 0.6667, 0.168], ["Ga", 0.3333, 1.0, 0.168], ["Ga", 0.1667, 0.1667, 0.168], ["Ga", 0.3333, 0.5, 0.168], ["Ga", 0.5, 0.8333, 0.168], ["Ga", 0.5, 0.3333, 0.168], ["Ga", 0.6667, 0.6667, 0.168], ["Ga", 0.8333, 1.0, 0.168], ["Ga", 0.6667, 0.1667, 0.168], ["Ga", 0.8333, 0.5, 0.168], ["Ga", 0.0, 0.8333, 0.168], ["Ga", 1.0, 0.3333, 0.168], ["N", 0.0, 0.5, 0.1818], ["N", 0.1667, 0.8333, 0.1818], ["N", 0.0, 0.0, 0.1818], ["N", 0.1667, 0.3333, 0.1818], ["N", 0.3333, 0.6667, 0.1818], ["N", 0.3333, 0.1667, 0.1818], ["N", 0.5, 0.5, 0.1818], ["N", 0.6667, 0.8333, 0.1818], ["N", 0.5, 0.0, 0.1818], ["N", 0.6667, 0.3333, 0.1818], ["N", 0.8333, 0.6667, 0.1818], ["N", 0.8333, 0.1667, 0.1818], ["Ga", 0.0, 0.5, 0.224], ["Ga", 0.1667, 0.8333, 0.224], ["Ga", 0.0, 0.0, 0.224], ["Ga", 0.1667, 0.3333, 0.224], ["Ga", 0.3333, 0.6667, 0.224], ["Ga", 0.3333, 0.1667, 0.224], ["Ga", 0.5, 0.5, 0.224], ["Ga", 0.6667, 0.8333, 0.224], ["Ga", 0.5, 0.0, 0.224], ["Ga", 0.6667, 0.3333, 0.224], ["Ga", 0.8333, 0.6667, 0.224], ["Ga", 0.8333, 0.1667, 0.224], ["N", 0.1667, 0.6667, 0.2378], ["N", 0.3333, 1.0, 0.2378], ["N", 0.1667, 0.1667, 0.2378], ["N", 0.3333, 0.5, 0.2378], ["N", 0.5, 0.8333, 0.2378], ["N", 0.5, 0.3333, 0.2378], ["N", 0.6667, 0.6667, 0.2378], ["N", 0.8333, 1.0, 0.2378], ["N", 0.6667, 0.1667, 0.2378], ["N", 0.8333, 0.5, 0.2378], ["N", 0.0, 0.8333, 0.2378], ["N", 1.0, 0.3333, 0.2378], ["H", 0.3333, 1.0, 0.2598], ["H", 0.1667, 0.1667, 0.2598], ["H", 0.3333, 0.5, 0.2598], ["H", 0.5, 0.8333, 0.2598], ["H", 0.6667, 0.6667, 0.2598], ["H", 0.6667, 0.1667, 0.2598], ["H", 0.8333, 0.5, 0.2598], ["H", 0.0, 0.8333, 0.2598], ["H", 1.0, 0.3333, 0.2598], ["O", 0.189, 0.3377, 0.8523], ["Si", 0.4999, 0.149, 0.657], ["O", 0.9758, 0.3444, 0.7449], ["Si", 0.1963, 0.3802, 0.923], ["O", 0.173, 0.2805, 0.7793], ["O", 0.5418, 0.7663, 0.7278], ["O", 0.0937, 0.4455, 0.81], ["O", 0.4035, 0.3199, 0.7206], ["O", 0.9194, 0.7858, 0.6885], ["O", 0.4626, 0.1504, 0.799], ["O", 0.3765, 0.8019, 0.6898], ["O", 0.306, 0.524, 0.9084], ["O", 0.7175, 0.0299, 0.8601], ["O", 0.3387, 0.157, 0.9628], ["Zr", 0.7338, 0.0522, 0.8181], ["O", 0.9922, 0.0186, 0.9566], ["O", 0.1797, 0.984, 0.862], ["Zr", 0.6087, 0.8895, 0.6851], ["O", 0.874, 0.3251, 0.692], ["Si", 0.7873, 0.6422, 0.6776], ["O", 0.2007, 0.2519, 0.9046], ["O", 0.3735, 0.9415, 0.7449], ["O", 0.7149, 0.8528, 0.9616], ["O", 0.6452, 0.3523, 0.9599], ["O", 0.1648, 0.9414, 0.9181], ["Zr", 0.918, 0.5258, 0.8666], ["Zr", 0.4791, 0.5205, 0.7211], ["O", 0.2807, 0.1347, 0.7618], ["O", 0.8097, 0.5098, 0.6848], ["Zr", 0.3573, 0.7668, 0.7366], ["O", 0.9229, 0.4259, 0.6399], ["O", 0.7424, 0.7137, 0.7575], ["Si", 0.4063, 0.0042, 0.818], ["O", 0.3946, 0.1862, 0.8972], ["O", 0.4621, 0.0824, 0.8491], ["O", 0.2423, 0.897, 0.814], ["Zr", 0.0013, 0.9923, 0.6863], ["O", 0.0424, 0.3569, 0.9209], ["O", 0.7053, 0.3696, 0.8685], ["Si", 0.8319, 0.9274, 0.9375], ["O", 0.974, 0.4809, 0.9609], ["O", 0.1282, 0.5833, 0.6783], ["O", 0.8536, 0.2012, 0.9613], ["O", 0.7196, 0.0532, 0.7591], ["O", 0.0155, 0.0221, 0.6454], ["O", 0.3868, 0.1746, 0.6412], ["Zr", 0.6171, 0.2849, 0.9082], ["Si", 0.2562, 0.7206, 0.6647], ["Si", 0.109, 0.8666, 0.835], ["O", 0.338, 0.6736, 0.7805], ["O", 0.2124, 0.8106, 0.6449], ["Si", 0.8221, 0.3928, 0.6669], ["O", 0.0636, 0.2225, 0.7008], ["O", 0.2558, 0.433, 0.7358], ["O", 0.2038, 0.1462, 0.821], ["O", 0.1615, 0.7949, 0.9625], ["O", 0.8177, 0.6317, 0.9608], ["O", 0.8109, 0.9478, 0.7956], ["Zr", 0.7719, 0.9074, 0.7481], ["O", 0.5517, 0.8193, 0.892], ["Zr", 0.18, 0.2112, 0.7335], ["O", 0.1648, 0.6017, 0.7359], ["Zr", 0.1982, 0.1213, 0.9358], ["Zr", 0.9951, 0.7513, 0.9314], ["O", 0.5167, 0.0203, 0.6445], ["Zr", 0.021, 0.0623, 0.7963], ["O", 0.6568, 0.0685, 0.7005], ["O", 0.3085, 0.7996, 0.9165], ["O", 0.7189, 0.4956, 0.8129], ["O", 0.4739, 0.5095, 0.6419], ["O", 0.7363, 0.2272, 0.8128], ["O", 0.9875, 0.037, 0.7522], ["Zr", 0.6559, 0.6156, 0.7924], ["Si", 0.6598, 0.9866, 0.8929], ["O", 0.8728, 0.8269, 0.9195], ["Zr", 0.359, 0.6888, 0.8821], ["Si", 0.9171, 0.3401, 0.9415], ["Zr", 0.7603, 0.2083, 0.7316], ["O", 0.4846, 0.4686, 0.7728], ["O", 0.989, 0.3997, 0.8598], ["Si", 0.0594, 0.3405, 0.8369], ["O", 0.3155, 0.669, 0.9634], ["O", 0.9831, 0.6198, 0.9034], ["Si", 0.3144, 0.804, 0.9512], ["O", 0.8032, 0.9401, 0.7048], ["O", 0.9572, 0.1787, 0.824], ["O", 0.1892, 0.3769, 0.6436], ["O", 0.0022, 0.8905, 0.8154], ["O", 0.5385, 0.5233, 0.9627], ["O", 0.6164, 0.2512, 0.7425], ["O", 0.3418, 0.5188, 0.6887], ["Zr", 0.3367, 0.9697, 0.8892], ["O", 0.568, 0.0649, 0.9017], ["O", 0.0171, 0.7036, 0.8454], ["Zr", 0.2755, 0.219, 0.8613], ["Zr", 0.1496, 0.4626, 0.7697], ["O", 0.442, 0.9504, 0.9623], ["Si", 0.3376, 0.5043, 0.6541], ["Zr", 0.4168, 0.1307, 0.7301], ["O", 0.7764, 0.6424, 0.643], ["Zr", 0.6209, 0.302, 0.8286], ["O", 0.4894, 0.9121, 0.8114], ["O", 0.7881, 0.0126, 0.9149], ["O", 0.4669, 0.1342, 0.6901], ["Zr", 0.3548, 0.2734, 0.7933], ["O", 0.6622, 0.2943, 0.6493], ["O", 0.5743, 0.7289, 0.8071], ["Si", 0.6599, 0.5033, 0.9492], ["O", 0.1804, 0.0594, 0.7082], ["O", 0.3363, 0.654, 0.6429], ["O", 0.6507, 0.4816, 0.915], ["O", 0.4466, 0.3363, 0.8362], ["Si", 0.431, 0.7331, 0.8103], ["O", 0.3634, 0.6494, 0.8394], ["O", 0.2076, 0.3264, 0.9562], ["O", 0.2934, 0.8124, 0.8646], ["Zr", 0.0948, 0.4248, 0.7043], ["O", 0.6432, 0.6061, 0.6954], ["O", 0.6626, 0.8628, 0.6466], ["O", 0.8045, 0.3253, 0.9175]]}, "structure_after_r2scan": {"lattice_angstrom": [[9.567, 5.524, 0.0], [-9.567, 5.524, 0.0], [0.0, 0.0, 46.372]], "sites_fractional": [["Ga", 0.9931, 0.4948, 0.6045], ["Ga", 0.1711, 0.8306, 0.6066], ["Ga", 0.0049, 0.0026, 0.6077], ["Ga", 0.1711, 0.3358, 0.6053], ["Ga", 0.3331, 0.6656, 0.6018], ["Ga", 0.3381, 0.168, 0.6041], ["Ga", 0.5029, 0.504, 0.6036], ["Ga", 0.6656, 0.8343, 0.6079], ["Ga", 0.499, 0.9983, 0.6058], ["Ga", 0.6701, 0.3361, 0.6057], ["Ga", 0.8303, 0.6702, 0.6058], ["Ga", 0.8354, 0.1667, 0.5992], ["N", 0.1617, 0.6603, 0.5912], ["N", 0.3334, 0.9972, 0.5909], ["N", 0.1703, 0.1687, 0.592], ["N", 0.3338, 0.5005, 0.5893], ["N", 0.5003, 0.835, 0.5913], ["N", 0.5065, 0.3378, 0.5909], ["N", 0.667, 0.6733, 0.5907], ["N", 0.8356, 0.999, 0.592], ["N", 0.6681, 0.1684, 0.5915], ["N", 0.8304, 0.5031, 0.5911], ["N", 0.0043, 0.8347, 0.5933], ["N", 0.0029, 0.3326, 0.5907], ["Ga", 0.1656, 0.6662, 0.5491], ["Ga", 0.3329, 0.999, 0.5493], ["Ga", 0.167, 0.1668, 0.5497], ["Ga", 0.3334, 0.4997, 0.5483], ["Ga", 0.501, 0.8342, 0.5493], ["Ga", 0.5012, 0.3344, 0.5491], ["Ga", 0.6667, 0.6679, 0.5493], ["Ga", 0.8335, 0.9977, 0.5493], ["Ga", 0.6653, 0.167, 0.5487], ["Ga", 0.8322, 0.5008, 0.5492], ["Ga", 0.0009, 0.8335, 0.5504], ["Ga", 0.0022, 0.3346, 0.5484], ["N", 0.0, 0.5, 0.5352], ["N", 0.1667, 0.8333, 0.5352], ["N", 0.0, 0.0, 0.5352], ["N", 0.1667, 0.3333, 0.5352], ["N", 0.3333, 0.6667, 0.5352], ["N", 0.3333, 0.1667, 0.5352], ["N", 0.5, 0.5, 0.5352], ["N", 0.6667, 0.8333, 0.5352], ["N", 0.5, 0.0, 0.5352], ["N", 0.6667, 0.3333, 0.5352], ["N", 0.8333, 0.6667, 0.5352], ["N", 0.8333, 0.1667, 0.5352], ["Ga", 0.0, 0.5, 0.493], ["Ga", 0.1667, 0.8333, 0.493], ["Ga", 0.0, 0.0, 0.493], ["Ga", 0.1667, 0.3333, 0.493], ["Ga", 0.3333, 0.6667, 0.493], ["Ga", 0.3333, 0.1667, 0.493], ["Ga", 0.5, 0.5, 0.493], ["Ga", 0.6667, 0.8333, 0.493], ["Ga", 0.5, 0.0, 0.493], ["Ga", 0.6667, 0.3333, 0.493], ["Ga", 0.8333, 0.6667, 0.493], ["Ga", 0.8333, 0.1667, 0.493], ["N", 0.1667, 0.6667, 0.4792], ["N", 0.3333, 1.0, 0.4792], ["N", 0.1667, 0.1667, 0.4792], ["N", 0.3333, 0.5, 0.4792], ["N", 0.5, 0.8333, 0.4792], ["N", 0.5, 0.3333, 0.4792], ["N", 0.6667, 0.6667, 0.4792], ["N", 0.8333, 1.0, 0.4792], ["N", 0.6667, 0.1667, 0.4792], ["N", 0.8333, 0.5, 0.4792], ["N", 0.0, 0.8333, 0.4792], ["N", 1.0, 0.3333, 0.4792], ["Ga", 0.1667, 0.6667, 0.437], ["Ga", 0.3333, 1.0, 0.437], ["Ga", 0.1667, 0.1667, 0.437], ["Ga", 0.3333, 0.5, 0.437], ["Ga", 0.5, 0.8333, 0.437], ["Ga", 0.5, 0.3333, 0.437], ["Ga", 0.6667, 0.6667, 0.437], ["Ga", 0.8333, 1.0, 0.437], ["Ga", 0.6667, 0.1667, 0.437], ["Ga", 0.8333, 0.5, 0.437], ["Ga", 0.0, 0.8333, 0.437], ["Ga", 1.0, 0.3333, 0.437], ["N", 0.0, 0.5, 0.4232], ["N", 0.1667, 0.8333, 0.4232], ["N", 0.0, 0.0, 0.4232], ["N", 0.1667, 0.3333, 0.4232], ["N", 0.3333, 0.6667, 0.4232], ["N", 0.3333, 0.1667, 0.4232], ["N", 0.5, 0.5, 0.4232], ["N", 0.6667, 0.8333, 0.4232], ["N", 0.5, 0.0, 0.4232], ["N", 0.6667, 0.3333, 0.4232], ["N", 0.8333, 0.6667, 0.4232], ["N", 0.8333, 0.1667, 0.4232], ["Ga", 0.0, 0.5, 0.381], ["Ga", 0.1667, 0.8333, 0.381], ["Ga", 0.0, 0.0, 0.381], ["Ga", 0.1667, 0.3333, 0.381], ["Ga", 0.3333, 0.6667, 0.381], ["Ga", 0.3333, 0.1667, 0.381], ["Ga", 0.5, 0.5, 0.381], ["Ga", 0.6667, 0.8333, 0.381], ["Ga", 0.5, 0.0, 0.381], ["Ga", 0.6667, 0.3333, 0.381], ["Ga", 0.8333, 0.6667, 0.381], ["Ga", 0.8333, 0.1667, 0.381], ["N", 0.1667, 0.6667, 0.3672], ["N", 0.3333, 1.0, 0.3672], ["N", 0.1667, 0.1667, 0.3672], ["N", 0.3333, 0.5, 0.3672], ["N", 0.5, 0.8333, 0.3672], ["N", 0.5, 0.3333, 0.3672], ["N", 0.6667, 0.6667, 0.3672], ["N", 0.8333, 1.0, 0.3672], ["N", 0.6667, 0.1667, 0.3672], ["N", 0.8333, 0.5, 0.3672], ["N", 0.0, 0.8333, 0.3672], ["N", 1.0, 0.3333, 0.3672], ["H", 0.3333, 1.0, 0.3452], ["H", 0.1667, 0.1667, 0.3452], ["H", 0.3333, 0.5, 0.3452], ["H", 0.5, 0.8333, 0.3452], ["H", 0.6667, 0.6667, 0.3452], ["H", 0.6667, 0.1667, 0.3452], ["H", 0.8333, 0.5, 0.3452], ["H", 0.0, 0.8333, 0.3452], ["H", 1.0, 0.3333, 0.3452], ["Ga", 0.9993, 0.4994, 0.9997], ["Ga", 0.1664, 0.8303, 0.0028], ["Ga", 0.9954, 0.0036, 0.9986], ["Ga", 0.1719, 0.3341, 0.9969], ["Ga", 0.333, 0.6639, 0.0022], ["Ga", 0.3361, 0.1657, 0.0024], ["Ga", 0.5012, 0.5012, 0.001], ["Ga", 0.67, 0.835, 0.9992], ["Ga", 0.4951, 0.9941, 0.0001], ["Ga", 0.662, 0.3302, 0.9992], ["Ga", 0.8279, 0.6609, 0.0016], ["Ga", 0.8337, 0.1727, 0.9986], ["N", 0.1634, 0.6627, 0.0155], ["N", 0.3312, 0.997, 0.0155], ["N", 0.1647, 0.1657, 0.0127], ["N", 0.3328, 0.4965, 0.0136], ["N", 0.5035, 0.8318, 0.0142], ["N", 0.5003, 0.3339, 0.0149], ["N", 0.6679, 0.6695, 0.0147], ["N", 0.8341, 0.0063, 0.0132], ["N", 0.6623, 0.1643, 0.0126], ["N", 0.8304, 0.4955, 0.0142], ["N", 0.9967, 0.8343, 0.0119], ["N", 0.006, 0.3347, 0.0127], ["Ga", 0.1657, 0.6653, 0.0567], ["Ga", 0.3337, 0.9998, 0.0568], ["Ga", 0.1658, 0.167, 0.0553], ["Ga", 0.3327, 0.4987, 0.0558], ["Ga", 0.5012, 0.8335, 0.0559], ["Ga", 0.5009, 0.3339, 0.0563], ["Ga", 0.6666, 0.6675, 0.0562], ["Ga", 0.8333, 0.0012, 0.0554], ["Ga", 0.6661, 0.1665, 0.0553], ["Ga", 0.8329, 0.4988, 0.056], ["Ga", 0.9992, 0.834, 0.0556], ["Ga", 0.0016, 0.3336, 0.055], ["N", 0.0, 0.5, 0.0698], ["N", 0.1667, 0.8333, 0.0698], ["N", 0.0, 0.0, 0.0698], ["N", 0.1667, 0.3333, 0.0698], ["N", 0.3333, 0.6667, 0.0698], ["N", 0.3333, 0.1667, 0.0698], ["N", 0.5, 0.5, 0.0698], ["N", 0.6667, 0.8333, 0.0698], ["N", 0.5, 0.0, 0.0698], ["N", 0.6667, 0.3333, 0.0698], ["N", 0.8333, 0.6667, 0.0698], ["N", 0.8333, 0.1667, 0.0698], ["Ga", 0.0, 0.5, 0.112], ["Ga", 0.1667, 0.8333, 0.112], ["Ga", 0.0, 0.0, 0.112], ["Ga", 0.1667, 0.3333, 0.112], ["Ga", 0.3333, 0.6667, 0.112], ["Ga", 0.3333, 0.1667, 0.112], ["Ga", 0.5, 0.5, 0.112], ["Ga", 0.6667, 0.8333, 0.112], ["Ga", 0.5, 0.0, 0.112], ["Ga", 0.6667, 0.3333, 0.112], ["Ga", 0.8333, 0.6667, 0.112], ["Ga", 0.8333, 0.1667, 0.112], ["N", 0.1667, 0.6667, 0.1258], ["N", 0.3333, 1.0, 0.1258], ["N", 0.1667, 0.1667, 0.1258], ["N", 0.3333, 0.5, 0.1258], ["N", 0.5, 0.8333, 0.1258], ["N", 0.5, 0.3333, 0.1258], ["N", 0.6667, 0.6667, 0.1258], ["N", 0.8333, 1.0, 0.1258], ["N", 0.6667, 0.1667, 0.1258], ["N", 0.8333, 0.5, 0.1258], ["N", 0.0, 0.8333, 0.1258], ["N", 1.0, 0.3333, 0.1258], ["Ga", 0.1667, 0.6667, 0.168], ["Ga", 0.3333, 1.0, 0.168], ["Ga", 0.1667, 0.1667, 0.168], ["Ga", 0.3333, 0.5, 0.168], ["Ga", 0.5, 0.8333, 0.168], ["Ga", 0.5, 0.3333, 0.168], ["Ga", 0.6667, 0.6667, 0.168], ["Ga", 0.8333, 1.0, 0.168], ["Ga", 0.6667, 0.1667, 0.168], ["Ga", 0.8333, 0.5, 0.168], ["Ga", 0.0, 0.8333, 0.168], ["Ga", 1.0, 0.3333, 0.168], ["N", 0.0, 0.5, 0.1818], ["N", 0.1667, 0.8333, 0.1818], ["N", 0.0, 0.0, 0.1818], ["N", 0.1667, 0.3333, 0.1818], ["N", 0.3333, 0.6667, 0.1818], ["N", 0.3333, 0.1667, 0.1818], ["N", 0.5, 0.5, 0.1818], ["N", 0.6667, 0.8333, 0.1818], ["N", 0.5, 0.0, 0.1818], ["N", 0.6667, 0.3333, 0.1818], ["N", 0.8333, 0.6667, 0.1818], ["N", 0.8333, 0.1667, 0.1818], ["Ga", 0.0, 0.5, 0.224], ["Ga", 0.1667, 0.8333, 0.224], ["Ga", 0.0, 0.0, 0.224], ["Ga", 0.1667, 0.3333, 0.224], ["Ga", 0.3333, 0.6667, 0.224], ["Ga", 0.3333, 0.1667, 0.224], ["Ga", 0.5, 0.5, 0.224], ["Ga", 0.6667, 0.8333, 0.224], ["Ga", 0.5, 0.0, 0.224], ["Ga", 0.6667, 0.3333, 0.224], ["Ga", 0.8333, 0.6667, 0.224], ["Ga", 0.8333, 0.1667, 0.224], ["N", 0.1667, 0.6667, 0.2378], ["N", 0.3333, 1.0, 0.2378], ["N", 0.1667, 0.1667, 0.2378], ["N", 0.3333, 0.5, 0.2378], ["N", 0.5, 0.8333, 0.2378], ["N", 0.5, 0.3333, 0.2378], ["N", 0.6667, 0.6667, 0.2378], ["N", 0.8333, 1.0, 0.2378], ["N", 0.6667, 0.1667, 0.2378], ["N", 0.8333, 0.5, 0.2378], ["N", 0.0, 0.8333, 0.2378], ["N", 1.0, 0.3333, 0.2378], ["H", 0.3333, 1.0, 0.2598], ["H", 0.1667, 0.1667, 0.2598], ["H", 0.3333, 0.5, 0.2598], ["H", 0.5, 0.8333, 0.2598], ["H", 0.6667, 0.6667, 0.2598], ["H", 0.6667, 0.1667, 0.2598], ["H", 0.8333, 0.5, 0.2598], ["H", 0.0, 0.8333, 0.2598], ["H", 1.0, 0.3333, 0.2598], ["O", 0.1605, 0.3141, 0.852], ["Si", 0.4997, 0.1552, 0.6576], ["O", 0.9699, 0.3442, 0.7452], ["Si", 0.1887, 0.3754, 0.9234], ["O", 0.1562, 0.2716, 0.7792], ["O", 0.5321, 0.7707, 0.7264], ["O", 0.0752, 0.4307, 0.8102], ["O", 0.4127, 0.3366, 0.7251], ["O", 0.9217, 0.7924, 0.6908], ["O", 0.4402, 0.1394, 0.8004], ["O", 0.3696, 0.8047, 0.6895], ["O", 0.2988, 0.5187, 0.9085], ["O", 0.7065, 0.0136, 0.8585], ["O", 0.3409, 0.1572, 0.9634], ["Zr", 0.7116, 0.0231, 0.8162], ["O", 0.9912, 0.0169, 0.9559], ["O", 0.1572, 0.9671, 0.8634], ["Zr", 0.602, 0.8945, 0.6842], ["O", 0.8698, 0.3295, 0.6925], ["Si", 0.7907, 0.6529, 0.6777], ["O", 0.191, 0.2474, 0.9047], ["O", 0.3642, 0.9436, 0.7439], ["O", 0.7141, 0.8526, 0.961], ["O", 0.6448, 0.3494, 0.9591], ["O", 0.1622, 0.9378, 0.9192], ["Zr", 0.9018, 0.5039, 0.8722], ["Zr", 0.4907, 0.5401, 0.7227], ["O", 0.2744, 0.1374, 0.7624], ["O", 0.8092, 0.5174, 0.6836], ["Zr", 0.3468, 0.768, 0.7365], ["O", 0.921, 0.4269, 0.6398], ["O", 0.6791, 0.6782, 0.7539], ["Si", 0.3816, 0.9943, 0.8195], ["O", 0.3826, 0.1768, 0.9001], ["O", 0.4373, 0.0732, 0.8506], ["O", 0.2185, 0.8808, 0.8157], ["Zr", 0.0024, 0.0002, 0.6876], ["O", 0.0363, 0.3555, 0.9211], ["O", 0.6866, 0.3583, 0.8686], ["Si", 0.8315, 0.9237, 0.9368], ["O", 0.9749, 0.4895, 0.9605], ["O", 0.1246, 0.5816, 0.6779], ["O", 0.8366, 0.2095, 0.9601], ["O", 0.7126, 0.043, 0.7585], ["O", 0.0118, 0.0229, 0.6463], ["O", 0.3848, 0.177, 0.6414], ["Zr", 0.6068, 0.2768, 0.9092], ["Si", 0.2521, 0.7198, 0.6646], ["Si", 0.0839, 0.845, 0.8372], ["O", 0.3259, 0.6731, 0.7809], ["O", 0.2092, 0.8095, 0.6444], ["Si", 0.8211, 0.3973, 0.6669], ["O", 0.0593, 0.2241, 0.7017], ["O", 0.251, 0.4369, 0.7364], ["O", 0.1844, 0.1312, 0.8212], ["O", 0.1658, 0.7967, 0.963], ["O", 0.8124, 0.6289, 0.9609], ["O", 0.7993, 0.9202, 0.7923], ["Zr", 0.761, 0.8977, 0.7466], ["O", 0.5451, 0.8128, 0.8918], ["Zr", 0.1815, 0.22, 0.7345], ["O", 0.1561, 0.6009, 0.7357], ["Zr", 0.2051, 0.1226, 0.9354], ["Zr", 0.9951, 0.7485, 0.933], ["O", 0.5148, 0.0247, 0.6452], ["Zr", 0.0087, 0.0445, 0.795], ["O", 0.6551, 0.0735, 0.6998], ["O", 0.3113, 0.8001, 0.9171], ["O", 0.6797, 0.4748, 0.81], ["O", 0.4756, 0.5133, 0.6418], ["O", 0.7054, 0.1963, 0.8135], ["O", 0.98, 0.0256, 0.7503], ["Zr", 0.6348, 0.6179, 0.7944], ["Si", 0.656, 0.9799, 0.8921], ["O", 0.8711, 0.8212, 0.9193], ["Zr", 0.3511, 0.6835, 0.8826], ["Si", 0.9124, 0.3493, 0.9406], ["Zr", 0.7564, 0.2062, 0.7321], ["O", 0.4503, 0.4753, 0.7815], ["O", 0.9574, 0.3724, 0.8586], ["Si", 0.0329, 0.3179, 0.8359], ["O", 0.3182, 0.6693, 0.9635], ["O", 0.9986, 0.6257, 0.9053], ["Si", 0.3174, 0.805, 0.9516], ["O", 0.7959, 0.9401, 0.7036], ["O", 0.935, 0.1586, 0.821], ["O", 0.1929, 0.3774, 0.644], ["O", 0.981, 0.8721, 0.8166], ["O", 0.533, 0.5163, 0.9625], ["O", 0.6129, 0.2457, 0.7439], ["O", 0.3457, 0.5236, 0.6893], ["Zr", 0.3245, 0.9604, 0.8897], ["O", 0.5712, 0.0653, 0.901], ["O", 0.9919, 0.6814, 0.8482], ["Zr", 0.2523, 0.2015, 0.8619], ["Zr", 0.143, 0.4613, 0.7706], ["O", 0.4463, 0.9519, 0.9623], ["Si", 0.3397, 0.5064, 0.655], ["Zr", 0.4124, 0.1374, 0.7306], ["O", 0.7872, 0.6651, 0.6432], ["Zr", 0.6044, 0.2882, 0.8285], ["O", 0.4656, 0.9056, 0.8125], ["O", 0.7866, 0.0074, 0.9137], ["O", 0.4729, 0.1505, 0.6908], ["Zr", 0.3389, 0.2703, 0.7958], ["O", 0.6616, 0.299, 0.6491], ["O", 0.5667, 0.7482, 0.8097], ["Si", 0.6568, 0.5007, 0.9489], ["O", 0.1887, 0.0743, 0.7079], ["O", 0.3342, 0.6539, 0.6432], ["O", 0.6473, 0.4785, 0.9146], ["O", 0.4247, 0.3185, 0.8388], ["Si", 0.412, 0.7306, 0.8115], ["O", 0.3442, 0.6377, 0.8396], ["O", 0.2036, 0.3238, 0.9564], ["O", 0.2806, 0.8033, 0.8652], ["Zr", 0.0901, 0.427, 0.7052], ["O", 0.6432, 0.6149, 0.6942], ["O", 0.6573, 0.8672, 0.6459], ["O", 0.8128, 0.3493, 0.9145]]}, "definitions": "The barrier for holes is the channel's valence edge less the insulator's, and that for electrons is the insulator's conduction edge less the channel's. By our own rule, the glass's valence edge passes over one filled level for every 20 anions, which in oxides usually puts it 0.2 to 0.7 eV under the highest, and with nitrogen can put it further. Its conduction edge passes over up to as many empty levels that are spread over fewer than ten atoms.", "notes_on_the_results": {"known_limit": "Against 12 measured cases on GaN and SiC, ten of this method's conduction edges were within about 0.8 eV, as often high as low. MgO's was about 3 eV too low, and that of an oxide of Al and Ti 1.5 eV too high. So a change in the barrier for electrons between insulators was no better than predicting none. "}, "run_times": ["r²SCAN and HSE06 on the channel's crystal (4 atoms): 11 s on 16 vCPUs (Intel Xeon).", "melt, quench and vibrations of the glass with PET-MAD, 6 runs (105 atoms): 1,181 to 1,304 s each on 4 vCPUs (Intel Xeon).", "r²SCAN relaxation of the glass in the DFT code, 6 runs (105 atoms): 92 to 478 s each on 16 vCPUs (AMD EPYC, Intel Xeon).", "levels of the glass in the DFT code, once with HSE06 and twice with dielectric-dependent PBE0, 6 runs (105 atoms): 206 to 408 s each on 16 vCPUs (AMD EPYC, Intel Xeon).", "melt and quench of the insulator on the channel with PET-MAD, 10 runs (288 atoms): 1,072 to 1,802 s each on 16 vCPUs (AMD EPYC).", "r²SCAN relaxation of the stack in the DFT code, 10 runs (378 atoms): 328 to 845 s each on 16 vCPUs (AMD EPYC, Intel Xeon)."]}